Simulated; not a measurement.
{"formula": "ScAg2Au", "space_group": "Pmmn", "property": "orbital make-up of the electronic states", "method": {"name": "r²SCAN, with Löwdin's projections of the states", "program": "our DFT code", "known_error": "In our tests on 61 crystals, our DFT code and VASP agreed within 0.05 eV on a centre and 1 point on a share nine times in ten, but another choice of orbitals often changes a share by 10 to 60% of itself, and typically moves a centre by 0.1 eV, or by 0.3 for an early metal's d and 0.7 for a metal's p."}, "notes": ["Our DFT code projects the states on free atoms' orbitals, made orthogonal by Löwdin's method, and our own script averages over energy, so counts and shares are approximate.", "A shell's centre is the mean energy of the middle 80% of its filled states, over all its element's atoms, and its marks are the means around their 10% and 90% points. Its count includes its share of the bonds, so a formally empty shell has one too.", "Energies are from the Fermi level, and states are counted down to −12 eV, or −17 for Sc 3d. A shell may have gaps between its marks, so its centre is a mean and needn't be a level. Weight in a distant band can pull a mark far out, and the centre too.", "Densities of states are of both spins, and are converged to about 5%, except beside narrow peaks and in dips. Those at the Fermi level are averaged over about 0.1 eV, so beside a steep edge they take in its tail.", "The d shell of Sc is wide enough to take in part of the neighbours' states, so its weight in the filled states and at the Fermi level can be too high.", "These states are calculated without spin–orbit coupling, which would split Au 5d."], "caution": "Some of these results are doubtful; see the notes after them.", "structure": {"origin_choice": 2, "cell": {"a": 4.861, "b": 5.766, "c": 5.139}, "sites": [["Sc", "2a", 0.25, 0.25, 0.1352], ["Ag", "4e", 0.25, 0.5024, 0.6454], ["Au", "2b", 0.25, 0.75, 0.1479]], "relaxed_in": "r²SCAN", "starting_structure": "a calculated one from the Open Quantum Materials Database"}, "values": {"filled_shells": {"Sc 3d": {"electrons_per_atom": 1.9, "centre_eV": -2.37, "lower_mark_eV": -6.0, "upper_mark_eV": -0.2}, "Ag 4d": {"electrons_per_atom": 9.8, "centre_eV": -5.04, "lower_mark_eV": -6.3, "upper_mark_eV": -3.7}, "Au 5d": {"electrons_per_atom": 9.6, "centre_eV": -4.96, "lower_mark_eV": -6.2, "upper_mark_eV": -3.6}}, "states_at_the_fermi_level_per_eV_per_atom": 0.39, "mean_states_per_eV_per_atom_in_ranges_from_the_fermi_level": {"−1.5 to 0 eV": 0.39, "−0.3 to 0 eV": 0.49, "0 to 0.3 eV": 0.32, "0 to 1.5 eV": 0.44}, "shares_at_the_fermi_level_percent": {"Sc 3d": 47, "Ag 4d": 5, "Au 5d": 3, "the rest": 45}, "states_at_the_fermi_level_per_eV_per_atom_of_its_element": {"Sc 3d": 0.74, "Ag 4d": 0.036, "Au 5d": 0.044}}, "ground_state": {"method": "r²SCAN", "program": "our DFT code", "energy_above_hull_meV_per_atom": 44, "magnetic_order": "none"}, "notes_on_the_results": {"notes": ["Within 1.5 eV of the Fermi level the density of states, per eV and atom and averaged over about 0.1 eV, is highest (1.09) at the upper end of that range. Within 1.5 eV of the Fermi level it is lowest (0.28) at −0.90 eV.", "The rest of the states lies in shells that aren't named, such as most elements' outer s, or in no orbital, as between the atoms. At the Fermi level it is so large that the named shells are a poor description. Most metals' empty p shells aren't projected on, so their neighbours' counts and shares take in part of that weight."]}, "run_times": {"this_property": ["Our DFT code, r²SCAN single point with density of states (8 atoms, 294 k-points, 2,184-point k-mesh for the density of states): 21 s on 16 vCPUs (AMD EPYC)."]}}